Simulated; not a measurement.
{"formula": "Zr2WO4(PO4)2", "space_group": "Pbcn", "property": "dielectric response", "method": {"name": "r²SCAN perturbation theory, at 0 K", "program": "dft", "known_error": "In our tests against measurements, in r²SCAN, electronic permittivities under 5, in transition metals' compounds, were typically 10% off (4 crystals), and static ones under 20 were 4% off (85, mostly measured at room temperature)."}, "notes": ["The indices and the reflectance, at normal incidence, hold well below the gap and above the vibrations, and the polarisability is by Clausius and Mossotti's relation. A single permittivity is a mean over directions, and the single index and the reflectance follow from the mean electronic permittivity. The principal indices are listed lowest first, and the birefringence is their spread.", "Tensors have x along a and y in the plane of a and b, and a Born tensor is that of the atom at its site's listed position, with a row for each direction of the field. An element's sites are numbered in the structure's order.", "The listed frequencies are harmonic, at Γ and transverse, with each degenerate set given once. Stability away from Γ wasn't calculated.", "The values leave out spin–orbit coupling.", "The remaining notes are on the crystal's structure and ground state.", "In a wide-gap oxide of Ti, V, Nb, Ta, Mo or W, the gap in r²SCAN is typically 0 to 15% below the measured edge of absorption, by our tests."], "structure": {"cell": {"a": 12.385, "b": 9.23, "c": 9.407}, "sites": [["Zr", "8d", 0.1307, 0.226, 0.0479], ["W", "4c", 0, 0.5384, 0.25], ["P", "8d", 0.1433, 0.1169, 0.3947], ["O", "8d", 0.0279, 0.1698, 0.4168], ["O", "8d", 0.0701, 0.3503, 0.8727], ["O", "8d", 0.0939, 0.4263, 0.1602], ["O", "8d", 0.1517, 0.0449, 0.9289], ["O", "8d", 0.1764, 0.1412, 0.239], ["O", "8d", 0.2192, 0.2008, 0.4935]], "relaxed_in": "r²SCAN", "starting_structure": "a calculated one from the Materials Project"}, "values": {"static_permittivity": 8.76, "electronic_permittivity": 3.04, "ionic_permittivity": 5.73, "refractive_index": 1.74, "principal_refractive_indices": [1.718, 1.753, 1.759], "birefringence": 0.041, "reflectance_below_the_gap": 0.073, "electronic_polarisability_Å3_per_formula_unit": 26.0, "static_permittivity_tensor": [[8.04, 0, 0], [0, 8.9, 0], [0, 0, 9.35]], "electronic_permittivity_tensor": [[2.95, 0, 0], [0, 3.07, 0], [0, 0, 3.09]], "born_charges_e": [{"site": "Zr", "mean": 5.96, "tensor": [[5.79, -0.34, -0.35], [0.02, 5.99, -0.06], [-0.25, -0.27, 6.09]]}, {"site": "W", "mean": 4.2, "tensor": [[3.58, 0, 0.16], [0, 4.42, 0], [0.12, 0, 4.6]]}, {"site": "P", "mean": 4.57, "tensor": [[4.63, 0.55, 1.05], [-0.29, 4.62, -0.55], [-0.17, -0.56, 4.45]]}, {"site": "O1", "mean": -2.14, "tensor": [[-3.65, 0.63, 0.25], [1.01, -1.51, -0.07], [0.51, -0.06, -1.25]]}, {"site": "O2", "mean": -1.99, "tensor": [[-1.29, 0.86, -0.96], [1.02, -1.93, 1.59], [-1.29, 1.7, -2.75]]}, {"site": "O3", "mean": -1.8, "tensor": [[-1.4, 0.98, 0.71], [1.14, -2.38, -1.14], [0.94, -1.33, -1.63]]}, {"site": "O4", "mean": -2.25, "tensor": [[-1.16, 0.39, 0.06], [0.06, -3.94, -1.35], [0.09, -1.23, -1.66]]}, {"site": "O5", "mean": -2.17, "tensor": [[-1.27, 0.12, -0.41], [0.13, -1.38, 0.97], [-0.05, 0.85, -3.86]]}, {"site": "O6", "mean": -2.27, "tensor": [[-3.45, -1.18, -1.29], [-0.83, -1.67, -0.47], [-0.94, -0.49, -1.69]]}], "infrared_active_frequencies_cm-1": [57, 61, 80, 93, 97, 105, 114, 127, 133, 138, 142, 166, 166, 174, 183, 188, 193, 198, 198, 210, 217, 221, 227, 227, 237, 240, 274, 276, 280, 284, 287, 291, 304, 309, 315, 320, 325, 330, 349, 351, 355, 377, 386, 406, 409, 417, 419, 571, 574, 575, 575, 579, 581, 630, 630, 643, 831, 832, 868, 868, 877, 999, 1001, 1005, 1007, 1010, 1017, 1024, 1070, 1073, 1074, 1173, 1191, 1191], "permittivity_that_each_adds": [0.0, 0.01, 0.11, 0.02, 0.0, 0.0, 0.06, 0.01, 0.0, 0.0, 0.0, 0.0, 0.22, 0.08, 0.07, 0.0, 0.0, 0.15, 0.43, 0.01, 0.01, 0.0, 0.0, 0.07, 0.02, 0.29, 0.17, 0.17, 0.24, 0.06, 0.03, 0.84, 0.09, 0.34, 0.11, 0.5, 0.2, 0.0, 0.09, 0.01, 0.01, 0.09, 0.0, 0.01, 0.01, 0.0, 0.0, 0.0, 0.02, 0.0, 0.0, 0.0, 0.0, 0.0, 0.04, 0.0, 0.17, 0.0, 0.21, 0.05, 0.03, 0.19, 0.03, 0.01, 0.14, 0.0, 0.22, 0.02, 0.01, 0.0, 0.0, 0.0, 0.02, 0.0], "other_optical_frequencies_cm-1": [36, 50, 60, 63, 64, 68, 68, 73, 74, 79, 83, 86, 91, 93, 98, 110, 113, 119, 126, 131, 132, 133, 134, 142, 144, 153, 155, 157, 157, 158, 166, 172, 175, 190, 202, 203, 204, 204, 208, 221, 222, 225, 238, 244, 246, 250, 265, 266, 272, 283, 290, 290, 292, 295, 300, 307, 309, 309, 311, 315, 317, 324, 325, 334, 335, 341, 343, 346, 348, 354, 356, 371, 394, 404, 413, 413, 414, 419, 420, 422, 424, 425, 569, 571, 572, 575, 578, 579, 586, 590, 596, 600, 625, 632, 635, 638, 652, 825, 827, 829, 832, 869, 874, 874, 997, 1001, 1001, 1004, 1005, 1007, 1016, 1017, 1024, 1024, 1025, 1026, 1036, 1040, 1066, 1067, 1072, 1075, 1091, 1163, 1172, 1173, 1182], "highest_polar_longitudinal_frequency_cm-1": 1217}, "ground_state": {"method": "r²SCAN", "program": "dft", "energy_above_hull_meV_per_atom": 5, "magnetic_order": "none"}, "notes_on_the_results": {"notes": ["Of the 5.73 that the ions add to the mean permittivity, 0.84 comes from the vibration at 291 cm⁻¹ (kinetic energy 60% O and 34% Zr) and 0.50 from that at 320 cm⁻¹ (72% O and 23% Zr). The lowest vibration that adds 0.1 or more is at 80 cm⁻¹ (50% O, 29% Zr and 18% P), and adds 0.11. The polar vibrations' mean frequency, weighted by what each adds and taken over inverse squares, is 247 cm⁻¹.", "The lowest optical vibration's kinetic energy is 74% O and 22% W, and the highest one's 70% O and 29% P.", "The structure's symmetry forbids piezoelectricity."]}, "run_times": {"this_property": ["r²SCAN DFPT Γ-point phonons, permittivity and Born charges with their ground state (68 atoms, 8 k-points, further k-points of its own for the field's response): 4.9 min on 16 vCPUs (AMD EPYC)."]}}